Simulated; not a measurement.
{"formula": "CeIn3", "space_group": "Pm-3m", "property": "formation and cohesive energy", "units": {"formation energy": "eV per atom", "cohesive energy": "eV per atom"}, "notes": ["The measured volume is a single paper's, mostly at room temperature, and other papers' can differ from it by 1 or 2%.", "These energies are for 0 K, without zero-point motion, and without spin–orbit coupling unless their method names it.", "The starting structure is a measured one from the Crystallography Open Database, with 4 atoms in the primitive cell.", "Each ground state has the lowest of a few collinear magnetic orders, which needn't be the real crystal's.", "A method without structure_from relaxed the crystal itself. Its time sums all of its runs on this crystal, with any search of magnetic orders. A method with structure_from starts from that ground state, whose runs its time leaves out, and so does one with relaxed_again_from, which then relaxes the crystal by its own method. Runs on elements and free atoms, which many crystals share, are mostly left out too. Machines differ, so like runs' times can differ severalfold. K-points are counted before symmetry."], "calculated": {"learned potentials": [{"method": "MACE-MPA-0 (a learned potential that was trained on PBE), at its own relaxed structure and not DFT's", "program": "UPET 0.3.1; MACE 0.3.16; ASE 3.30", "values": {"formation energy": -0.418}, "vCPU_hours": 0.32, "longest_run": "The learned potentials MACE-MPA-0, PET-OMat and PET-OMATPES, relaxation in each (16 atoms): 38 s on 4 vCPUs (AMD EPYC)", "time_is_shared_with": ["PET-OMATPES", "PET-OMat"]}, {"method": "PET-OMat (a learned potential that was trained on PBE), at its own relaxed structure and not DFT's", "program": "UPET 0.3.1; MACE 0.3.16; ASE 3.30", "values": {"formation energy": -0.432}, "vCPU_hours": 0.32, "longest_run": "The learned potentials MACE-MPA-0, PET-OMat and PET-OMATPES, relaxation in each (16 atoms): 38 s on 4 vCPUs (AMD EPYC)", "time_is_shared_with": ["PET-OMATPES", "MACE-MPA-0"]}, {"method": "PET-OMATPES (a learned potential that was trained on r²SCAN), at its own relaxed structure and not DFT's", "program": "UPET 0.3.1; MACE 0.3.16; ASE 3.30", "values": {"formation energy": -0.551}, "vCPU_hours": 0.32, "longest_run": "The learned potentials MACE-MPA-0, PET-OMat and PET-OMATPES, relaxation in each (16 atoms): 38 s on 4 vCPUs (AMD EPYC)", "time_is_shared_with": ["PET-OMat", "MACE-MPA-0"]}], "the local density approximation": [{"method": "LDA", "program": "our DFT code", "notes": ["Its PAW files were made for PBE, and in tests two programs' LDA formation energies typically differed by 0.01 eV per atom, and by 0.02 in oxides."], "values": {"formation energy": -0.429}, "volume_above_measured_percent": -7.4, "magnetic_order": "antiferromagnetic, undecided", "vCPU_hours": 0.8, "longest_run": "Our DFT code, LDA single point (8 atoms, 1,728 k-points, spin-polarised): 1.7 min on 16 vCPUs (Intel Xeon)"}], "GGAs": [{"method": "AM05", "program": "VASP 6.6.1", "values": {"formation energy": -0.429}, "volume_above_measured_percent": -4.2, "magnetic_order": "antiferromagnetic, undecided"}, {"method": "BLYP", "program": "our DFT code", "values": {"formation energy": -0.374}, "volume_above_measured_percent": 10.6, "magnetic_order": "antiferromagnetic, undecided", "vCPU_hours": 0.78, "longest_run": "Our DFT code, BLYP relaxation (4 atoms, 2,048 k-points, spin-polarised, 3 steps): 64 s on 16 vCPUs (Intel Xeon)"}, {"method": "PBE", "program": "VASP 6.6.1", "values": {"formation energy": -0.42}, "volume_above_measured_percent": 1.7, "magnetic_order": "antiferromagnetic"}, {"method": "PBE", "program": "our DFT code", "values": {"formation energy": -0.42}, "volume_above_measured_percent": 1.6, "magnetic_order": "antiferromagnetic", "vCPU_hours": 0.61, "longest_run": "Our DFT code, PBE single point with band energies (8 atoms, 1,024 k-points, bands at 121 k-points, spin-polarised): 71 s on 16 vCPUs (Intel Xeon)"}, {"method": "PBEsol", "program": "our DFT code", "values": {"formation energy": -0.428}, "volume_above_measured_percent": -4.3, "magnetic_order": "antiferromagnetic", "vCPU_hours": 0.28, "longest_run": "Our DFT code, PBEsol single point (8 atoms, 1,000 k-points, spin-polarised): 38 s on 4 vCPUs (AMD EPYC)"}, {"method": "PBEsol", "program": "VASP 6.6.1", "values": {"formation energy": -0.428}, "volume_above_measured_percent": -4.3, "magnetic_order": "antiferromagnetic"}, {"method": "revPBE", "program": "our DFT code", "values": {"formation energy": -0.414}, "volume_above_measured_percent": 4.4, "magnetic_order": "antiferromagnetic", "vCPU_hours": 0.95, "longest_run": "Our DFT code, revPBE single point (8 atoms, 250 k-points, spin-polarised, light settings): 77 s on 16 vCPUs (Intel Xeon)"}, {"method": "RPBE", "program": "our DFT code", "values": {"formation energy": -0.411}, "volume_above_measured_percent": 5.6, "magnetic_order": "antiferromagnetic", "vCPU_hours": 0.44, "longest_run": "Our DFT code, RPBE single point with band energies (8 atoms, 1,024 k-points, bands at 121 k-points, spin-polarised): 34 s on 16 vCPUs (AMD EPYC)"}], "GGAs with dispersion forces": [{"method": "BEEF-vdW", "program": "VASP 6.6.1", "values": {"formation energy": -0.421}, "volume_above_measured_percent": 5.1, "magnetic_order": "antiferromagnetic"}, {"method": "optB86b-vdW", "program": "VASP 6.6.1", "values": {"formation energy": -0.428}, "volume_above_measured_percent": -1.4, "magnetic_order": "antiferromagnetic"}, {"method": "optB88-vdW", "program": "VASP 6.6.1", "values": {"formation energy": -0.419}, "volume_above_measured_percent": 1.4, "magnetic_order": "antiferromagnetic"}, {"method": "PBE+D3", "program": "our DFT code", "values": {"formation energy": -0.425}, "volume_above_measured_percent": -2.8, "magnetic_order": "antiferromagnetic", "vCPU_hours": 0.44, "longest_run": "Our DFT code, PBE+D3 relaxation (4 atoms, 2,000 k-points, spin-polarised, 4 steps): 75 s on 4 vCPUs (Intel Xeon)"}, {"method": "rev-vdW-DF2", "program": "VASP 6.6.1", "values": {"formation energy": -0.423}, "volume_above_measured_percent": -0.8, "magnetic_order": "antiferromagnetic"}, {"method": "revPBE+D3", "program": "our DFT code", "values": {"formation energy": -0.426}, "volume_above_measured_percent": -4.0, "magnetic_order": "antiferromagnetic", "vCPU_hours": 0.26, "longest_run": "Our DFT code, revPBE+D3 single point (8 atoms, 1,000 k-points, spin-polarised): 41 s on 4 vCPUs (AMD EPYC)"}, {"method": "rVV10", "program": "VASP 6.6.1", "values": {"formation energy": -0.409}, "volume_above_measured_percent": 3.8, "magnetic_order": "antiferromagnetic"}, {"method": "vdW-DF-cx", "program": "VASP 6.6.1", "values": {"formation energy": -0.428}, "volume_above_measured_percent": -3.4, "magnetic_order": "antiferromagnetic"}, {"method": "vdW-DF3-opt2", "program": "VASP 6.6.1", "values": {"formation energy": -0.424}, "volume_above_measured_percent": -1.4, "magnetic_order": "antiferromagnetic"}, {"method": "BEEF-vdW, with its ensemble's spread", "program": "VASP 6.6.1", "relaxed_again_from": "r²SCAN", "magnetic_order_of_its_ground_state": "antiferromagnetic", "uncertainty_of_the_calculation": {"formation energy": 0.03}, "values": {"formation energy": -0.423}}], "meta-GGAs": [{"method": "LAK", "program": "VASP 6.6.1", "values": {"formation energy": -0.573}, "volume_above_measured_percent": 9.0, "magnetic_order": "antiferromagnetic, undecided"}, {"method": "revTPSS", "program": "VASP 6.6.1", "notes": ["In our tests this functional took one or more elements, which it isn't run on, to energies that seem too low by over 0.1 eV per atom. A compound could do the same."], "values": {"formation energy": -0.466}, "volume_above_measured_percent": -4.4, "magnetic_order": "antiferromagnetic"}, {"method": "r²SCAN", "program": "our DFT code", "values": {"formation energy": -0.538, "cohesive energy": 3.33}, "volume_above_measured_percent": 0.4, "magnetic_order": "antiferromagnetic", "vCPU_hours": 0.83, "longest_run": "Our DFT code, r²SCAN single point (8 atoms, 432 k-points, spin-polarised): 99 s on 4 vCPUs (AMD EPYC)"}, {"method": "r²SCAN", "program": "VASP 6.6.1", "values": {"formation energy": -0.545, "cohesive energy": 3.34}, "volume_above_measured_percent": 0.6, "magnetic_order": "antiferromagnetic, undecided"}, {"method": "r²SCAN+D3", "program": "our DFT code", "values": {"formation energy": -0.535}, "volume_above_measured_percent": -1.7, "magnetic_order": "antiferromagnetic", "vCPU_hours": 0.96, "longest_run": "Our DFT code, r²SCAN+D3 single point (8 atoms, 432 k-points, spin-polarised): 74 s on 4 vCPUs (AMD EPYC)"}, {"method": "r²SCAN+D4", "program": "our DFT code", "values": {"formation energy": -0.541}, "volume_above_measured_percent": -0.8, "magnetic_order": "antiferromagnetic", "vCPU_hours": 0.85, "longest_run": "Our DFT code, r²SCAN+D4 single point (8 atoms, 432 k-points, spin-polarised): 82 s on 4 vCPUs (AMD EPYC)"}, {"method": "r²SCAN+rVV10", "program": "our DFT code", "values": {"formation energy": -0.536, "cohesive energy": 3.61}, "volume_above_measured_percent": -1.6, "magnetic_order": "antiferromagnetic", "vCPU_hours": 0.92, "longest_run": "Our DFT code, r²SCAN+rVV10 relaxation (8 atoms, 432 k-points, spin-polarised, 4 steps): 44 s on 16 vCPUs (Intel Xeon)"}, {"method": "SCAN", "program": "VASP 6.6.1", "values": {"formation energy": -0.58}, "volume_above_measured_percent": -1.0, "magnetic_order": "antiferromagnetic"}], "hybrid functionals": [{"method": "B3LYP", "program": "our DFT code", "notes": ["Elemental Ce has several states of the f electrons in B3LYP, and we haven't checked that the lowest is found. So a formation energy is less sure than usual."], "values": {"formation energy": -0.561}, "volume_above_measured_percent": 8.4, "magnetic_order": "antiferromagnetic", "vCPU_hours": 11, "longest_run": "Our DFT code, B3LYP single point (8 atoms, 128 k-points, spin-polarised): 9.4 min on 16 vCPUs (Intel Xeon)", "notes_on_the_results": {"notes": ["Its formation energy is from double hcp Ce (space group P6_3/mmc, ferromagnetic in the lowest state that our search found in B3LYP; B3LYP puts this form 18 meV per atom lower than fcc Ce) and tetragonal In (space group I4/mmm)."]}}, {"method": "HSE06", "program": "our DFT code", "notes": ["Elemental Ce has several states of the f electrons in HSE06, and we haven't checked that the lowest is found. So a formation energy is less sure than usual."], "values": {"formation energy": -0.599}, "volume_above_measured_percent": 2.3, "magnetic_order": "antiferromagnetic, undecided", "vCPU_hours": 12, "longest_run": "Our DFT code, HSE06 relaxation (8 atoms, 128 k-points, spin-polarised, 4 steps): 18 min on 16 vCPUs (Intel Xeon)", "notes_on_the_results": {"notes": ["Its formation energy is from distorted fcc Ce (space group I4/mmm, ferromagnetic in the lowest state that our search found in HSE06) and tetragonal In (space group I4/mmm)."]}}, {"method": "HSE06+D3", "program": "our DFT code", "notes": ["Elemental Ce has several states of the f electrons in HSE06+D3, and we haven't checked that the lowest is found. So a formation energy is less sure than usual."], "values": {"formation energy": -0.653}, "volume_above_measured_percent": -4.2, "magnetic_order": "antiferromagnetic, undecided", "vCPU_hours": 8.6, "longest_run": "Our DFT code, HSE06+D3 single point (8 atoms, 128 k-points, spin-polarised): 9.4 min on 16 vCPUs (Intel Xeon)", "notes_on_the_results": {"notes": ["Its formation energy is from distorted fcc Ce (space group I4/mmm, ferromagnetic in the lowest state that our search found in HSE06+D3) and fcc In (space group Fm-3m, not its usual form)."]}}, {"method": "HSEsol", "program": "our DFT code", "notes": ["Elemental Ce has several states of the f electrons in HSEsol, and we haven't checked that the lowest is found. So a formation energy is less sure than usual."], "values": {"formation energy": -0.628}, "volume_above_measured_percent": -1.5, "magnetic_order": "antiferromagnetic, undecided", "vCPU_hours": 9.3, "longest_run": "Our DFT code, HSEsol single point (8 atoms, 128 k-points, spin-polarised): 8.5 min on 16 vCPUs (Intel Xeon)", "notes_on_the_results": {"notes": ["Its formation energy is from fcc Ce (space group Fm-3m, ferromagnetic in the lowest state that our search found in HSEsol) and tetragonal In (space group I4/mmm)."]}}, {"method": "PBE0", "program": "our DFT code", "notes": ["Elemental Ce has several states of the f electrons in PBE0, and we haven't checked that the lowest is found. So a formation energy is less sure than usual."], "values": {"formation energy": -0.618}, "volume_above_measured_percent": 2.0, "magnetic_order": "antiferromagnetic, undecided", "vCPU_hours": 14, "longest_run": "Our DFT code, PBE0 relaxation (8 atoms, 128 k-points, spin-polarised, 4 steps): 20 min on 16 vCPUs (Intel Xeon)", "notes_on_the_results": {"notes": ["Its formation energy is from double hcp Ce (space group P6_3/mmc, ferromagnetic in the lowest state that our search found in PBE0; PBE0 puts this form 16 meV per atom lower than fcc Ce) and tetragonal In (space group I4/mmm)."]}}, {"method": "r²SCANh", "program": "our DFT code", "notes": ["Elemental Ce has several states of the f electrons in r²SCANh, and we haven't checked that the lowest is found. So a formation energy is less sure than usual."], "values": {"formation energy": -0.648}, "volume_above_measured_percent": 1.6, "magnetic_order": "antiferromagnetic, undecided", "vCPU_hours": 12, "longest_run": "Our DFT code, r²SCANh relaxation (8 atoms, 128 k-points, spin-polarised, 4 steps): 15 min on 16 vCPUs (Intel Xeon)", "notes_on_the_results": {"notes": ["Its formation energy is from double hcp Ce (space group P6_3/mmc, ferrimagnetic in the lowest state that our search found in r²SCANh; r²SCANh puts this form 228 meV per atom lower than fcc Ce) and tetragonal In (space group I4/mmm)."]}}], "the RPA": [{"method": "RPA", "program": "VASP 6.6.1", "structure_from": "r²SCAN", "magnetic_order_of_its_ground_state": "antiferromagnetic", "qualified_as": {"formation energy": "from fcc In"}, "uncertainty_of_the_calculation": {"formation energy": 0.09}, "notes": ["In our two tests on magnetic alloys the RPA was no surer than r²SCAN.", "The RPA's orbitals, r²SCAN's and not PBEsol's, were chosen here partly because they matched measured energies and volumes slightly better, in tests that may have included this crystal."], "values": {"formation energy": -0.5}}]}, "without_a_value": [{"methods": ["r²SCAN0 in our DFT code"], "why": "It gave no result. The electrons lost their state as the crystal relaxed in r²SCAN0."}, {"methods": ["vdW-DF2 in VASP", "MS2 in VASP"], "why": "It gave no result. The electrons settled in another state when the bands were calculated."}, {"methods": ["r²SCAN in ABINIT"], "why": "Our set-up doesn't run it."}, {"methods": ["r²SCAN-L in VASP"], "why": "Our set-up doesn't run it."}, {"methods": ["OFR2 in VASP"], "why": "Our set-up doesn't run it."}, {"methods": ["AFQMC on cohesion, on r²SCAN in our DFT code"], "why": "Our set-up doesn't run it: This set-up of AFQMC has no energy for a free atom of Ce."}, {"methods": ["diffusion Monte Carlo on cohesion, on r²SCAN in our DFT code"], "why": "Our set-up doesn't run it: This tool has no energy for a free atom of Ce."}], "notes_on_the_results": {"notes_on_several_methods": [{"methods": ["PBE+D3", "revPBE+D3", "rVV10", "r²SCAN+D3", "r²SCAN+D4"], "note": "Its formation energy is from fcc Ce (space group Fm-3m) and fcc In (space group Fm-3m, not its usual form)."}]}}